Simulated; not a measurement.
{"material": "Pt(001) on O-ended PtCoO₂(01−11) (delafossite structure)", "family": "metal films on metallic oxides", "design": {"metal": "Pt(001)", "substrate": "PtCoO2(01-11):O"}, "interface": "Pt(001) on O-ended PtCoO₂(01−11) (delafossite structure)", "metal_structure": "fcc", "model": "A clean film on a clean face, at 0 K. It is strained to a common cell with at least six of its atoms to a layer, and never to a smaller one or a multiple of that, even where the two lattices match, so it usually meets the face at many different sites. The work of adhesion is the work to part them, or twice the metal's surface energy if that is less. The contact angle follows from it by the Young–Dupré equation.", "method": "r²SCAN+rVV10 with PAW at 450 eV, in the DFT code. The learned potential PET-MAD searched for the face's reconstruction and the film's placing, and DFT relaxed the lowest that it found, with the ceramic's lower half held and the film's outer layers rigid. There is no dipole correction. Each material's crystal and surface energy, and an insulator's band edges, were calculated once beforehand, and aren't among this design's timed runs.", "check_against_measurements": {"summary": "No measurement of wetting was found for these crystals, so the values are unchecked. On insulating oxides and halides, the same method's changes were 0.73 J/m² off, against 0.84 for predicting none.", "properties": {}}, "known_limit": "The work to part is the strained film's, while the metal's surface energy is the unstrained one. The contact angle, the cap on the work of adhesion and any interface energy therefore mix the two, and may be biased where the strain changes the film's area by over 5%, as it does in this cell. The size of that bias wasn't calculated. There is no Hubbard U, and no spin unless the metal is a magnet, so the oxide's metal ions at the cut face may be poorly described.", "warnings": ["This face's ending names its highest atoms, or an ionic crystal's highest cation, which needn't make up its whole outer plane.", "To fit the cell, the film is strained by over 7% in one direction, far more than a thick film would hold. The work to part is that strained film's, while the metal's surface energy, which sets the contact angle and caps the work of adhesion, is the unstrained one."], "caution": "Some of these results are doubtful; see the notes after them.", "work_of_adhesion_J_per_m2": 2.54, "work_to_part_J_per_m2": 2.54, "work_to_part_before_sides_relax_J_per_m2": 2.99, "work_to_part_by_PET_MAD_J_per_m2": 1.84, "given_back_as_sides_relax_J_per_m2": {"film": 0.29, "ceramic": 0.16}, "contact_angle_degrees": 89, "metal_surface_energy_J_per_m2": 2.5, "ceramic_surface_energy_mean_of_both_faces_J_per_m2": 2.37, "first_layer_above_highest_ceramic_atom_angstrom": 1.33, "first_layer_to_nearest_ceramic_atom": {"Pt–Co": {"least_angstrom": 2.57, "mean_angstrom": 3.4, "film_atoms": 14, "film_atoms_near_the_least": 4, "near_means_within_angstrom": 0.35}, "Pt–O": {"least_angstrom": 2.04, "mean_angstrom": 2.68, "film_atoms": 14, "film_atoms_near_the_least": 6, "near_means_within_angstrom": 0.35}, "Pt–Pt": {"least_angstrom": 2.57, "mean_angstrom": 3.17, "film_atoms": 14, "film_atoms_near_the_least": 6, "near_means_within_angstrom": 0.35}}, "in_the_top_angstrom_of_a_cell_of_the_bare_face": "3 O, 1 Pt and 1 Co", "area_angstrom2": 100.8, "film_principal_strains": [0.0364, -0.0984], "angle_as_laid_between_film_shortest_in_plane_bond_and_face_shortest_repeat_degrees": 29.0, "k_mesh": [5, 2, 1], "crystals": ["PtCoO₂ is indexed in R-3m, with a = 2.811 Å, c = 17.763 Å, as DFT relaxed it. It started from the Materials Project's entry mp-19210, which PET-MAD relaxed first."], "structure_relaxed_by_PET_MAD": {"cell_angstrom": [[0.439, -5.606, 0.0], [17.765, 2.803, 0.0], [0.0, 0.0, 27.357]], "elements": ["Co", "Co", "O", "O", "Pt", "Pt", "O", "O", "Co", "Co", "O", "O", "Pt", "Pt", "O", "O", "Co", "Co", "O", "O", "Pt", "Pt", "O", "O", "Co", "Co", "O", "O", "Pt", "Pt", "O", "O", "Co", "Co", "O", "O", "Pt", "Pt", "O", "O", "Co", "Co", "O", "O", "Pt", "Pt", "O", "O", "Co", "Co", "O", "O", "Pt", "Pt", "O", "O", "Co", "Co", "O", "O", "Pt", "Pt", "O", "O", "Co", "Co", "O", "O", "Pt", "Pt", "O", "O", "Co", "Co", "O", "O", "Pt", "Pt", "O", "O", "Co", "Co", "O", "O", "Pt", "Pt", "O", "O", "Pt", "Pt", "Pt", "Pt", "Pt", "Pt", "Pt", "Pt", "Pt", "Pt", "Pt", "Pt", "Pt", "Pt", "Pt", "Pt", "Pt", "Pt", "Pt", "Pt", "Pt", "Pt", "Pt", "Pt", "Pt", "Pt", "Pt", "Pt", "Pt", "Pt", "Pt", "Pt", "Pt", "Pt", "Pt", "Pt", "Pt", "Pt", "Pt", "Pt", "Pt", "Pt", "Pt", "Pt", "Pt", "Pt", "Pt", "Pt", "Pt", "Pt", "Pt", "Pt", "Pt", "Pt", "Pt", "Pt"], "positions_angstrom": [[9.431, -3.489, 5.5], [9.211, -0.686, 5.5], [14.099, 1.105, 5.539], [14.318, -1.698, 5.539], [12.17, 0.954, 5.855], [12.39, -1.849, 5.855], [10.164, 0.798, 6.032], [10.384, -2.005, 6.032], [15.411, -3.022, 6.208], [15.191, -0.22, 6.208], [2.602, -4.026, 6.358], [2.383, -1.223, 6.358], [0.674, -4.178, 6.679], [0.455, -1.375, 6.679], [16.217, 1.271, 6.847], [16.437, -1.532, 6.847], [3.262, 0.256, 7.014], [3.482, -2.547, 7.014], [8.669, -3.55, 7.162], [8.45, -0.747, 7.162], [6.712, -3.704, 7.443], [6.492, -0.901, 7.443], [4.732, -3.859, 7.647], [4.512, -1.056, 7.647], [9.426, 0.739, 7.807], [9.646, -2.063, 7.807], [14.764, -3.073, 7.95], [14.544, -0.27, 7.95], [12.799, -3.226, 8.217], [12.579, -0.424, 8.217], [10.829, -3.38, 8.471], [10.61, -0.578, 8.471], [15.505, 1.216, 8.6], [15.725, -1.587, 8.6], [2.624, 0.206, 8.758], [2.844, -2.597, 8.758], [0.658, 0.052, 9.023], [0.878, -2.751, 9.023], [16.894, -2.905, 9.287], [16.674, -0.103, 9.287], [4.023, -3.915, 9.418], [3.803, -1.112, 9.418], [8.696, 0.682, 9.549], [8.916, -2.121, 9.549], [6.727, 0.527, 9.82], [6.947, -2.275, 9.82], [4.749, 0.372, 10.096], [4.969, -2.43, 10.096], [10.082, -3.434, 10.253], [9.863, -0.632, 10.251], [14.752, 1.153, 10.338], [14.972, -1.65, 10.338], [12.775, 1.007, 10.618], [12.994, -1.798, 10.616], [10.807, 0.856, 10.933], [11.028, -1.949, 10.931], [16.139, -2.971, 11.004], [15.923, -0.169, 11.001], [3.295, -3.974, 11.162], [3.077, -1.174, 11.161], [1.32, -4.133, 11.368], [1.102, -1.332, 11.358], [16.878, 1.322, 11.648], [17.097, -1.492, 11.655], [4.056, 0.313, 11.88], [4.275, -2.487, 11.883], [9.339, -3.476, 12.024], [9.122, -0.678, 12.018], [7.348, -3.647, 12.235], [7.13, -0.846, 12.234], [5.434, -3.808, 12.442], [5.218, -1.005, 12.451], [10.055, 0.81, 12.729], [10.274, -1.99, 12.734], [15.405, -3.044, 12.748], [15.19, -0.244, 12.727], [13.433, -3.166, 13.01], [13.215, -0.368, 12.993], [11.444, -3.307, 13.366], [11.24, -0.5, 13.345], [16.171, 1.231, 13.395], [16.389, -1.566, 13.41], [3.261, 0.223, 13.515], [3.481, -2.575, 13.519], [1.321, 0.076, 13.683], [1.543, -2.713, 13.7], [17.53, -2.89, 14.04], [17.322, -0.082, 13.984], [20.27, -4.029, 15.872], [19.685, -1.328, 15.896], [16.431, -5.605, 15.629], [22.442, -2.341, 15.303], [22.648, -5.246, 15.318], [24.682, -0.823, 14.931], [24.874, -3.637, 15.013], [29.424, -3.334, 15.464], [26.806, 0.734, 15.078], [27.019, -2.114, 15.037], [31.695, -1.662, 15.386], [29.615, -6.138, 15.462], [34.178, 0.011, 15.83], [31.896, -4.511, 15.392], [20.271, -5.46, 17.988], [18.549, -3.335, 17.742], [17.349, -0.972, 17.717], [22.924, -4.248, 17.739], [21.169, -2.229, 17.856], [25.365, -2.94, 17.637], [23.53, -1.059, 17.405], [28.793, -4.136, 17.823], [27.748, -1.677, 17.646], [25.882, 0.218, 17.703], [31.303, -2.968, 17.702], [30.187, -0.566, 17.82], [33.792, -1.722, 17.897], [32.6, 0.635, 17.784], [20.638, -3.777, 19.894], [19.181, -1.574, 19.894], [18.163, -4.978, 19.894], [23.113, -2.575, 19.894], [22.096, -5.979, 19.894], [25.588, -1.374, 19.894], [24.57, -4.778, 19.894], [29.521, -2.375, 19.894], [28.063, -0.173, 19.894], [27.046, -3.576, 19.894], [31.996, -1.174, 19.894], [30.978, -4.577, 19.894], [34.471, 0.027, 19.894], [33.453, -3.376, 19.894], [20.129, -5.478, 21.857], [18.672, -3.276, 21.857], [17.215, -1.074, 21.857], [22.604, -4.277, 21.857], [21.147, -2.075, 21.857], [25.079, -3.076, 21.857], [23.622, -0.874, 21.857], [29.012, -4.077, 21.857], [27.554, -1.875, 21.857], [26.097, 0.327, 21.857], [31.487, -2.876, 21.857], [30.029, -0.674, 21.857], [33.962, -1.675, 21.857], [32.504, 0.528, 21.857]]}, "structure_relaxed_by_DFT": {"cell_angstrom": [[0.439, -5.606, 0.0], [17.765, 2.803, 0.0], [0.0, 0.0, 27.357]], "elements": ["Co", "Co", "O", "O", "Pt", "Pt", "O", "O", "Co", "Co", "O", "O", "Pt", "Pt", "O", "O", "Co", "Co", "O", "O", "Pt", "Pt", "O", "O", "Co", "Co", "O", "O", "Pt", "Pt", "O", "O", "Co", "Co", "O", "O", "Pt", "Pt", "O", "O", "Co", "Co", "O", "O", "Pt", "Pt", "O", "O", "Co", "Co", "O", "O", "Pt", "Pt", "O", "O", "Co", "Co", "O", "O", "Pt", "Pt", "O", "O", "Co", "Co", "O", "O", "Pt", "Pt", "O", "O", "Co", "Co", "O", "O", "Pt", "Pt", "O", "O", "Co", "Co", "O", "O", "Pt", "Pt", "O", "O", "Pt", "Pt", "Pt", "Pt", "Pt", "Pt", "Pt", "Pt", "Pt", "Pt", "Pt", "Pt", "Pt", "Pt", "Pt", "Pt", "Pt", "Pt", "Pt", "Pt", "Pt", "Pt", "Pt", "Pt", "Pt", "Pt", "Pt", "Pt", "Pt", "Pt", "Pt", "Pt", "Pt", "Pt", "Pt", "Pt", "Pt", "Pt", "Pt", "Pt", "Pt", "Pt", "Pt", "Pt", "Pt", "Pt", "Pt", "Pt", "Pt", "Pt", "Pt", "Pt", "Pt", "Pt", "Pt", "Pt"], "positions_angstrom": [[9.431, -3.489, 5.5], [9.211, -0.686, 5.5], [14.099, 1.105, 5.539], [14.318, -1.698, 5.539], [12.17, 0.954, 5.855], [12.39, -1.849, 5.855], [10.164, 0.798, 6.032], [10.384, -2.005, 6.032], [15.411, -3.022, 6.208], [15.191, -0.22, 6.208], [2.602, -4.026, 6.358], [2.383, -1.223, 6.358], [0.674, -4.178, 6.679], [0.455, -1.375, 6.679], [16.217, 1.271, 6.847], [16.437, -1.532, 6.847], [3.262, 0.256, 7.014], [3.482, -2.547, 7.014], [8.669, -3.55, 7.162], [8.45, -0.747, 7.162], [6.712, -3.704, 7.443], [6.492, -0.901, 7.443], [4.732, -3.859, 7.647], [4.512, -1.056, 7.647], [9.426, 0.739, 7.807], [9.646, -2.063, 7.807], [14.764, -3.073, 7.95], [14.544, -0.27, 7.95], [12.799, -3.226, 8.217], [12.579, -0.424, 8.217], [10.829, -3.38, 8.471], [10.61, -0.578, 8.471], [15.505, 1.216, 8.6], [15.725, -1.587, 8.6], [2.624, 0.206, 8.758], [2.844, -2.597, 8.758], [0.658, 0.052, 9.023], [0.878, -2.751, 9.023], [16.894, -2.905, 9.287], [16.674, -0.103, 9.287], [4.023, -3.915, 9.418], [3.803, -1.112, 9.418], [8.696, 0.682, 9.549], [8.916, -2.121, 9.549], [6.727, 0.527, 9.82], [6.947, -2.275, 9.82], [4.759, 0.373, 10.089], [4.979, -2.432, 10.087], [10.082, -3.434, 10.26], [9.864, -0.632, 10.259], [14.746, 1.152, 10.335], [14.966, -1.65, 10.337], [12.769, 1.005, 10.612], [12.99, -1.798, 10.616], [10.807, 0.854, 10.934], [11.027, -1.948, 10.937], [16.139, -2.971, 11.002], [15.923, -0.167, 10.999], [3.296, -3.98, 11.158], [3.078, -1.178, 11.149], [1.32, -4.14, 11.377], [1.099, -1.333, 11.357], [16.883, 1.322, 11.633], [17.1, -1.492, 11.649], [4.063, 0.306, 11.873], [4.285, -2.49, 11.873], [9.34, -3.483, 12.018], [9.124, -0.681, 12.016], [7.342, -3.656, 12.224], [7.13, -0.853, 12.207], [5.426, -3.816, 12.477], [5.218, -1.013, 12.465], [10.053, 0.806, 12.732], [10.269, -1.995, 12.738], [15.407, -3.038, 12.722], [15.192, -0.231, 12.709], [13.44, -3.171, 12.96], [13.219, -0.357, 12.959], [11.469, -3.31, 13.31], [11.254, -0.498, 13.332], [16.16, 1.246, 13.39], [16.377, -1.556, 13.392], [3.25, 0.151, 13.48], [3.482, -2.557, 13.484], [1.299, 0.044, 13.67], [1.542, -2.706, 13.664], [17.51, -2.874, 14.046], [17.325, -0.078, 13.968], [20.264, -4.059, 15.919], [19.938, -1.317, 15.754], [16.551, -5.616, 15.63], [22.456, -2.466, 15.244], [22.64, -5.35, 15.287], [24.702, -0.862, 15.004], [24.879, -3.68, 14.998], [29.44, -3.352, 15.432], [26.844, 0.71, 15.091], [27.041, -2.114, 15.05], [31.691, -1.704, 15.366], [29.654, -6.144, 15.387], [33.982, -0.092, 15.773], [31.906, -4.498, 15.278], [19.716, -5.728, 17.876], [18.226, -3.544, 17.604], [16.886, -1.302, 17.784], [22.368, -4.558, 17.782], [20.884, -2.359, 17.876], [24.78, -3.347, 17.672], [23.299, -1.196, 17.407], [28.552, -4.383, 17.702], [27.194, -2.146, 17.749], [25.681, 0.009, 17.585], [31.046, -3.158, 17.641], [29.662, -0.934, 17.829], [33.468, -1.976, 17.824], [32.12, 0.257, 17.686], [20.288, -4.055, 19.802], [18.831, -1.853, 19.802], [17.813, -5.256, 19.802], [22.763, -2.854, 19.802], [21.745, -6.257, 19.802], [25.238, -1.653, 19.802], [24.22, -5.056, 19.802], [29.17, -2.654, 19.802], [27.713, -0.451, 19.802], [26.695, -3.855, 19.802], [31.645, -1.452, 19.802], [30.628, -4.856, 19.802], [34.12, -0.251, 19.802], [33.103, -3.655, 19.802], [19.779, -5.757, 21.765], [18.322, -3.554, 21.765], [16.864, -1.352, 21.765], [22.254, -4.556, 21.765], [20.797, -2.353, 21.765], [24.729, -3.354, 21.765], [23.272, -1.152, 21.765], [28.661, -4.355, 21.765], [27.204, -2.153, 21.765], [25.747, 0.049, 21.765], [31.136, -3.154, 21.765], [29.679, -0.952, 21.765], [33.611, -1.953, 21.765], [32.154, 0.249, 21.765]]}, "notes_on_the_results": {"warnings": ["The first layer's atoms have moved sideways against one another by 1.1 Å in rms, so that layer has turned or rearranged under the rest of the film, and the results are for that structure. In PET-MAD this placing takes 1.84 J/m² to part, against a median of 1.63 for all 16."]}, "run_times": ["search of a film's placings with PET-MAD (144 atoms): 259 s on 16 vCPUs (AMD EPYC).", "r²SCAN+rVV10 relaxation of a slab, 5 runs (56 to 144 atoms): 136 to 2,453 s each on 16 vCPUs (AMD EPYC, Intel Xeon)."]}